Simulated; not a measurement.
{"fragment": "TiCpCl", "formula": "TiC5H5Cl", "covered_by": "Si*, 12 in the cell, or 8.8 a nm²", "abbreviations": {"Cp": "cyclopentadienyl, C5H5"}, "face": "C54-TiSi₂(111)", "about": "Part of a network of reactions for the thermal atomic layer deposition of TiSi2 on itself. The slab was cut from the crystal at rev-vdW-DF2's lattice (a = 4.805, b = 8.267, c = 8.541 Å), and is 6.9 Å thick, with its lowest 42% of atoms held and Si outermost. In rev-vdW-DF2 it had the lowest surface energy of 26 endings of 9 low-index faces that aren't polar, each in its smallest cell, at chemical potentials midway between those of the film's equilibria with its two neighbouring solids. In rev-vdW-DF2's tests of this slab with Cl, CO and an adatom, a finer k-mesh than the energies' moved an energy of adsorption by up to 0.01 eV (1.1%), a wider cell (where the site was the same) by 0.006 eV (0.5%), and more held layers by 0.04 eV (3.5%), where the percentages are of those energies' mean size. The film is taken to be this form of the crystal, though it may grow in another, or be amorphous.", "method": "Plane-wave PAW DFT in our DFT code. rev-vdW-DF2 made the structures and vibrations, from starts that learned potentials proposed, and r²SCAN+rVV10, optB88-vdW and RPBE are single points on those structures. optB88-vdW is close kin to rev-vdW-DF2, so their agreement shows little. RPBE has no dispersion, so it binds large fragments too weakly, to the slab and to each other. A star marks what is adsorbed. Energies are electronic, with no zero-point energy unless they say so. PET-MAD ran with D3 dispersion. The slab is Ti24Si48, with its lowest 30 atoms held, in a cell of 1.36 nm² by 25 Å, with a dipole correction. Its k-mesh is 2×2 shifted for structures and 3×3 for energies, which are extrapolated from a Gaussian smearing of 0.2 eV. Each energy had a search for lower electronic states. rev-vdW-DF2's also tested for a magnet, and the other methods have spin only where it found one. In a bond or a structure the slab's atoms are marked (s) and the layer's (l), and z is from the slab's highest atom under the layer alone. Atoms count as bonded within 1.22 times the sum of their covalent radii plus 0.1 Å, and hollows of different stacking aren't told apart. Wavenumbers are with the slab held still, so by the reduced mass the stretch of a bond to one of its atoms is too low, by up to about half where that atom is much the lighter. The layer is held still too, so the stretch of a heavy atom's bond to one of its light atoms can be several times too low. The layer serves as the surface. Its atoms stay near their places in the lowest arrangement found in which all touch the slab, and none of the slab's moves by over about 1.8 Å. Each energy is taken against that layer alone. Whatever the equation names is added to the whole layer. Whether such a layer would form, or last at a process's temperature, isn't tested here.", "the_layer_alone_in_rev-vdW-DF2": {"copies_by_their_bonds": {"Si to 4 Si and 2 Ti": 6, "Si to 2 Si and 1 Ti": 6}, "contacts_of_bonding_length_between_copies": {"Si–Si": 12}, "it_rebuilds_the_face": "It moves atoms of the slab by up to about 1.2 Å."}, "known_errors": ["Against 9 binding energies of H, O and small molecules on Ru, Rh and Ir, derived from measurements, the mean absolute error was 0.33 eV (29% of the mean size) in rev-vdW-DF2, 0.49 (43%) in r²SCAN+rVV10, 0.33 (29%) in optB88-vdW and 0.29 (25%) in RPBE. In rev-vdW-DF2, all of them were too strong. RPBE's error is mostly that of NH₃ and two alkanes, which it binds too weakly or not at all. In rev-vdW-DF2, 7 differences between them of over 0.2 eV (0.61 on average) were 25% off, and 100% had the right sign. So rev-vdW-DF2 missed our pass mark (0.2 eV and 25%, with differences under 50% off and 85% right in sign). Trends between faces are barely tested. No measured case had a halogen, a precursor or a large ligand, or was on Mo or a compound.", "In all 26 whole reactions that were checked against tabulated enthalpies (of metal halides, carbonyls and RuO₄), all four methods put the way from the gaseous precursor to the film too far uphill, by a mean 1.6 to 1.9 eV a molecule (47% to 57% of the mean size). Their spread doesn't show this error, and how it's shared among the steps is unknown.", "That check is of clean faces. Among spectators only two values were checked, water's binding among O on Ru and CO's barrier to burning among O on Rh (with 0.44 of a layer, against the measured 0.5), and the mean absolute error was 0.18 eV (20% of the mean size) in rev-vdW-DF2, 0.33 (37%) in r²SCAN+rVV10, 0.18 (21%) in optB88-vdW and 0.27 (30%) in RPBE. These are too few for a pass.", "A lower arrangement may exist. A fragment that is no step's reactant has seldom had such a start.", "Of 161 random states and tops on covered faces, a search twice as long from another seed found one lower by over 0.1 eV for 29 (18%), by 1.12 eV at most, and only a higher one for 25. It found one for 1 of the 2 that had none.", "In 14 random cases with no spin in the narrower cells, VASP's r²SCAN+rVV10 gave the saddles' heights over their two ends within 0.008 eV of this program's on average (1.0% of their mean size), and 0.04 eV at worst."], "search": "The learned potential PET-MAD relaxed 112 starts, and then 96 changes to the lowest. Another learned potential relaxed the lowest again, with more starts. DFT relaxed 4 of the proposed structures.", "reaction": "Ti(solid) + 5 CH4(g) + HCl(g) → TiCpCl* + 8 H2(g)", "its_energy_eV": {"covered": {"rev-vdW-DF2": 2.1, "r²SCAN+rVV10": 2.62, "optB88-vdW": 2.02, "RPBE": 3.93, "range": "1.91 eV, 72% of their mean size (0.60 eV without RPBE)", "signs": "agree"}, "clean": {"rev-vdW-DF2": 2.21, "r²SCAN+rVV10": 2.77, "optB88-vdW": 2.14, "RPBE": 4.01}}, "rise_from_the_clean_face_eV": {"rev-vdW-DF2": -0.12, "r²SCAN+rVV10": -0.16, "optB88-vdW": -0.11, "RPBE": -0.08, "range": "0.08 eV, 68% of their mean size (0.05 eV without RPBE)", "signs": "agree"}, "in_rev-vdW-DF2": {"bonded": "Ti to 4 Si", "bonded_on_the_clean_face": "Ti to 4 Si and 1 Ti; Cl to 1 Ti", "bonds_to_the_slab_Å": {"Ti1–Si(l)": [2.72, 2.74, 2.75], "Ti1–Si(s)": [2.74]}, "own_bonds_Å": {"Ti1–C2": 2.35, "Ti1–C4": 2.37, "C2–C4": 1.42, "Ti1–C6": 2.38, "C4–C6": 1.42, "Ti1–C8": 2.37, "C6–C8": 1.42, "Ti1–C10": 2.35, "C2–C10": 1.42, "C8–C10": 1.42, "Ti1–Cl12": 2.35}, "bader_charge_e": 0.5, "bader_charges_e": {"Ti1": 1.48, "C2": -0.13, "C4": -0.11, "C6": -0.14, "C8": -0.15, "C10": -0.15, "Cl12": -0.63}, "work_function_eV": {"the_layer_alone": 5.03, "with_it": 4.59}, "wavenumbers_cm-1": "50 72 86 94 97 119 182 203 263 315 329 382 590 592 802 807 820 826 827 890 902 1000 1008 1047 1056 1123 1245 1360 1361 1423 1423 3121 3134 3147 3149 3167", "structure_Å": "Ti1 0.00 0.00 2.16; C2 0.88 -0.35 4.31; H3 0.99 -1.37 4.67; C4 -0.26 0.47 4.47; H5 -1.19 0.19 4.97; C6 -0.02 1.71 3.82; H7 -0.70 2.56 3.78; C8 1.28 1.66 3.26; H9 1.77 2.46 2.71; C10 1.84 0.39 3.57; H11 2.84 0.05 3.30; Cl12 -1.81 -1.40 2.71; Si(s) 0.13 1.61 -0.05; Si(l) 2.06 0.09 0.35; Si(l) 1.09 -2.27 1.15; Si(l) -1.99 1.59 1.15"}, "run_times": ["a search for a fragment's layers with the learned potential PET-MAD (102 atoms): 2,171 s on 16 vCPUs (AMD EPYC).", "anneals by molecular dynamics, and relaxations with a learned potential, and not DFT (84 atoms): 143 s on one shared H100.", "relaxations with a learned potential, and not DFT, 2 runs (84 to 96 atoms): 1 to 14 s each on one shared H100.", "rev-vdW-DF2 relaxation of a slab in our DFT code, 6 runs (84 to 96 atoms): 62 to 465 s each on 16 vCPUs (AMD EPYC, Intel Xeon).", "rev-vdW-DF2 single point on a slab in our DFT code, with a search for lower electronic states, 5 runs (84 to 96 atoms): 19 to 446 s each on 16 vCPUs (AMD EPYC).", "a search for a fragment's poses with the learned potential PET-MAD (96 atoms): 791 s on 16 vCPUs (AMD EPYC).", "r²SCAN+rVV10 single point on a slab in our DFT code, with a search for lower electronic states, 2 runs (84 to 96 atoms): 125 to 168 s each on 16 vCPUs (AMD EPYC, Intel Xeon).", "optB88-vdW single point on a slab in our DFT code, with a search for lower electronic states, 2 runs (84 to 96 atoms): 42 to 71 s each on 16 vCPUs (AMD EPYC, Intel Xeon).", "RPBE single point on a slab in our DFT code, with a search for lower electronic states, 2 runs (84 to 96 atoms): 37 to 77 s each on 16 vCPUs (AMD EPYC, Intel Xeon).", "rev-vdW-DF2 force constants of an adsorbate by finite differences in our DFT code, 2 runs (96 atoms): 763 to 913 s each on 16 vCPUs (Intel Xeon)."]}